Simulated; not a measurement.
{"material": "amorphous SiO₂/largely crystalline HfO₂ with an oxide layer of 50% Nb and 50% Tm", "family": "dipole layers between amorphous silica and largely crystalline hafnia", "design": {"dopant": "Tm", "codopant": "Nb", "share": 50}, "added_cations_1e14_per_cm2": {"Nb": 3.63, "Tm": 3.63}, "method": "Learned potentials made this structure. NEP89 quenched the two films, and PET-MAD relaxed them, and then, with every mass set to 25 u, melted the middle of the stack at 5000 K, held it at 3200 K for 4.5 ps, cooled it to 1400 K in 9 ps and then to 100 K, and relaxed it. r²SCAN in our DFT code at 500 eV (PAW, Γ point, dipole correction) then relaxed it for up to 12 steps, towards 0.12 eV/Å. Atoms tagged 0 stayed where the potentials put them, and those tagged 2 moved as one body. The undoped stacks' and crystalline oxides' values were calculated beforehand in our DFT code, with the same PAW files. A threshold shift is the vacuum step of a blank, which is the same stack with a layer of HfO₂, less this stack's. The learned potential is poor for open 4f shells, so it melted Lu in place of Tm, and only the DFT relaxation tells the two apart. There Tm is trivalent, with its 4f electrons held in the core, so their levels are left out of the gap.", "check_against_measurements": "This method missed its check: for six elements, differences between mean shifts were 0.32 V off, where 0.25 was allowed and predicting no change gives 0.44. That supports a large change's direction, and not its size. The other quantities are unchecked. No measured shift was compared for Nb. No measured shift was compared for Tm.", "limits": "There is no silicon channel, gate metal or fixed charge, and the layer was put at the interface by hand. The potentials have no explicit long-range electrostatics. PET-MAD's energies favour large dipoles more than r²SCAN's do, so it probably exaggerates differences between layers. The slab's free faces can set its gap. The melt's height is fixed by an assumed volume for each oxide, which the added thickness mostly repeats.", "note": "This is one small glass. Its step scatters from glass to glass by 0.6 to 1.2 V, depending on the layer, so only the mean of many is a prediction. A state's shares are as our DFT code divides it among the atoms, and another division would give other shares.", "caution": "Some of these results are doubtful; see the notes after them.", "zero_of_the_shifts": "The blank only adds HfO₂ to HfO₂, which should shift nothing, yet its vacuum step lies 0.26 ± 0.05 V from that of the stack with no layer, for an unknown cause. So the zero of these shifts is unsure by about that much, and those from the blank were mostly more negative than the measured ones. This layer's mean shift is negative from the blank and positive from the stack with no layer, so the calculation doesn't show which way it moves a threshold.", "threshold_shift_of_all_cells_V": {"mean": -0.153, "standard_error": 0.073, "cells": 128, "mean_from_the_stack_with_no_layer": 0.112}, "r2SCAN": {"vacuum_step_hafnia_less_silica_eV": -1.377, "slab_gap_eV": 3.64, "highest_filled_state_shares": {"O": 0.94, "Si": 0.01, "Hf": 0.03, "Nb": 0.01, "Tm": 0.02}, "lowest_empty_state_shares": {"O": 0.31, "Si": 0.0, "Hf": 0.03, "Nb": 0.65, "Tm": 0.0}, "threshold_shift_V": -0.484, "largest_force_left_eV_per_angstrom": 0.102, "dopants": {"Nb": {"effective_coordination_number": 3.98, "oxygen_bond_angstrom": 1.881, "share_of_its_oxygens_on_Si": 0.19, "share_of_its_oxygens_on_Hf": 0.56}, "Tm": {"effective_coordination_number": 5.1, "oxygen_bond_angstrom": 2.218, "share_of_its_oxygens_on_Si": 0.35, "share_of_its_oxygens_on_Hf": 0.65}}, "Si_O_Si_bridges": 43, "oxygens_on_one_Si": 10, "O_O_bonds": 0}, "structure_from_the_learned_potentials": {"cell_angstrom": [10.5, 10.5, 29.0], "elements": "O O O O Si O Si O O O O O Si O O Si Si Si O Si Si O O O Si O Si O O Si O O O Si O O O O O Si Si O O Si O O O O O Si Si O O O O O O Si Si O Si O O O Si Si O O Si O O Si O Hf Hf O O O O O O O O O O O O Hf O O Hf Hf O O O Hf Hf O O Hf O Hf Hf O Hf Hf Hf Hf O O Hf O Hf O O O O O O O O O O Hf O O O O Hf Hf Hf Hf O O O O Hf O Hf O O Hf O O O Nb Tm O O O O Tm Nb Nb O Tm O O O O O O Tm O O Nb O O", "tags": "010011110010000101000110111100010010000011101100100010111111000110101101212112222211122112221222111211121121112222121111211121222112122222212111111111111111111111111111", "positions_angstrom": [[7.958, 3.794, 7.498], [5.921, 8.478, 9.974], [5.118, 6.359, 5.198], [9.864, 5.05, 5.947], [2.943, 9.649, 9.444], [0.986, 2.837, 9.775], [4.445, 4.345, 9.768], [5.592, 9.14, 12.493], [9.252, 0.925, 7.65], [0.346, 1.408, 5.516], [6.166, 1.633, 11.751], [6.62, 9.999, 7.512], [1.799, 3.466, 8.46], [5.679, 4.941, 7.287], [5.818, 0.955, 5.339], [0.592, 6.853, 11.626], [1.825, 1.175, 6.194], [4.886, 8.371, 11.27], [1.164, 7.209, 6.405], [4.845, 2.131, 5.89], [5.746, 4.946, 5.654], [5.964, 3.813, 9.532], [8.255, 0.946, 14.985], [1.703, 10.051, 6.2], [0.953, 1.308, 10.43], [5.437, 6.142, 18.383], [8.229, 6.152, 11.68], [7.351, 4.868, 11.99], [5.318, 7.782, 7.528], [0.31, 5.913, 6.979], [3.46, 8.271, 5.853], [4.198, 4.331, 11.455], [8.858, 8.914, 8.678], [5.643, 9.071, 8.461], [3.382, 8.778, 10.756], [2.117, 8.838, 8.278], [7.311, 4.863, 5.189], [4.976, 3.59, 5.138], [1.847, 2.175, 7.482], [2.095, 8.552, 6.68], [9.375, 7.466, 9.275], [6.36, 2.861, 14.632], [7.758, 0.586, 9.902], [9.296, 1.217, 6.02], [9.825, 5.919, 12.041], [3.346, 3.571, 8.922], [4.357, 10.012, 8.779], [9.771, 6.56, 8.004], [8.244, 6.651, 10.099], [6.4, 3.652, 7.971], [5.002, 7.804, 5.928], [8.697, 2.614, 5.444], [7.974, 10.047, 12.358], [8.28, 0.032, 5.47], [10.286, 0.34, 9.881], [5.749, 0.664, 16.151], [4.004, 5.914, 9.679], [8.991, 0.033, 8.984], [7.102, 8.828, 13.064], [0.196, 7.597, 10.22], [6.719, 10.214, 5.875], [3.318, 1.574, 5.616], [5.481, 2.404, 7.4], [0.763, 1.251, 12.06], [6.927, 1.715, 15.577], [8.514, 4.124, 6.002], [2.295, 0.523, 9.968], [6.064, 8.851, 5.25], [7.549, 0.902, 11.5], [7.661, 7.427, 12.509], [1.253, 4.799, 7.711], [3.541, 5.909, 11.268], [6.355, 2.7, 22.038], [8.876, 9.724, 19.646], [7.819, 2.697, 23.431], [4.776, 5.114, 15.985], [10.238, 0.873, 20.17], [1.102, 6.2, 22.042], [1.102, 9.704, 22.038], [1.104, 2.703, 22.048], [9.077, 9.713, 21.841], [3.866, 7.954, 23.797], [7.654, 7.973, 19.915], [4.968, 4.418, 20.281], [5.019, 7.984, 20.141], [6.672, 4.446, 23.86], [3.829, 9.714, 21.842], [1.079, 1.009, 18.503], [9.765, 7.452, 15.456], [3.864, 4.452, 23.808], [5.242, 7.948, 22.332], [7.824, 6.197, 23.43], [8.06, 6.785, 17.707], [1.427, 7.953, 23.85], [9.08, 2.701, 21.849], [5.236, 0.95, 22.33], [1.348, 8.36, 14.586], [10.436, 6.263, 18.304], [2.421, 9.859, 18.127], [10.486, 0.953, 22.333], [7.757, 1.099, 19.622], [6.248, 7.993, 18.396], [3.659, 9.755, 19.78], [6.677, 7.948, 23.856], [3.873, 6.094, 19.725], [6.206, 1.006, 18.294], [7.824, 9.702, 23.427], [3.743, 2.79, 19.714], [10.291, 9.726, 18.135], [5.031, 0.97, 20.166], [2.574, 6.2, 23.427], [6.351, 9.699, 22.042], [2.573, 2.701, 23.436], [9.112, 4.452, 23.804], [5.093, 2.71, 18.208], [1.42, 0.95, 23.86], [2.666, 6.632, 14.63], [2.554, 7.896, 19.804], [7.603, 9.641, 17.875], [7.371, 2.308, 17.078], [9.111, 0.95, 23.806], [10.197, 8.013, 20.133], [7.865, 4.448, 19.175], [8.843, 6.28, 19.681], [6.669, 0.95, 23.856], [10.292, 2.73, 18.334], [3.862, 0.953, 23.804], [1.423, 4.454, 23.862], [10.489, 7.953, 22.329], [8.895, 2.802, 19.736], [1.137, 8.127, 18.436], [10.488, 4.45, 22.336], [4.685, 7.954, 16.537], [9.079, 6.203, 21.845], [9.116, 7.954, 23.798], [3.831, 6.198, 21.844], [2.573, 9.705, 23.426], [3.829, 2.705, 21.85], [5.236, 4.446, 22.336], [10.219, 4.516, 20.218], [6.353, 6.196, 22.045], [1.093, 4.469, 18.604], [2.68, 5.857, 17.955], [2.845, 3.018, 15.002], [1.956, 5.939, 11.439], [9.922, 1.118, 13.461], [3.89, 9.932, 16.258], [0.911, 7.946, 12.719], [2.512, 1.074, 19.93], [7.189, 8.845, 14.653], [1.28, 1.051, 16.449], [6.358, 4.374, 17.297], [1.376, 2.822, 15.865], [3.561, 6.439, 16.213], [2.481, 4.462, 20.035], [8.692, 9.478, 15.868], [2.256, 2.864, 17.98], [10.327, 9.983, 14.386], [4.548, 6.925, 11.985], [0.048, 2.531, 14.44], [5.052, 9.767, 18.29], [2.775, 9.609, 14.593], [6.028, 3.47, 12.674], [1.702, 7.874, 16.585], [8.686, 1.881, 12.206], [9.421, 5.933, 16.46], [0.494, 4.615, 16.461], [8.091, 4.898, 15.894]]}, "structure_after_r2SCAN": {"cell_angstrom": [10.5, 10.5, 29.0], "elements": "O O O O Si O Si O O O O O Si O O Si Si Si O Si Si O O O Si O Si O O Si O O O Si O O O O O Si Si O O Si O O O O O Si Si O O O O O O Si Si O Si O O O Si Si O O Si O O Si O Hf Hf O O O O O O O O O O O O Hf O O Hf Hf O O O Hf Hf O O Hf O Hf Hf O Hf Hf Hf Hf O O Hf O Hf O O O O O O O O O O Hf O O O O Hf Hf Hf Hf O O O O Hf O Hf O O Hf O O O Nb Tm O O O O Tm Nb Nb O Tm O O O O O O Tm O O Nb O O", "tags": "010011110010000101000110111100010010000011101100100010111111000110101101212112222211122112221222111211121121112222121111211121222112122222212111111111111111111111111111", "positions_angstrom": [[7.958, 3.794, 7.498], [5.991, 8.542, 9.97], [5.118, 6.359, 5.198], [9.864, 5.05, 5.947], [2.951, 9.643, 9.441], [0.96, 2.867, 9.73], [4.411, 4.447, 9.705], [5.639, 9.266, 12.498], [9.252, 0.925, 7.65], [0.346, 1.408, 5.516], [6.325, 1.879, 11.814], [6.62, 9.999, 7.512], [1.799, 3.466, 8.46], [5.679, 4.941, 7.287], [5.818, 0.955, 5.339], [0.71, 7.18, 11.604], [1.825, 1.175, 6.194], [4.98, 8.462, 11.272], [1.164, 7.209, 6.405], [4.845, 2.131, 5.89], [5.746, 4.946, 5.654], [5.937, 3.89, 9.527], [8.494, 1.595, 14.716], [1.703, 10.051, 6.2], [0.981, 1.342, 10.364], [5.808, 7.054, 17.897], [8.367, 6.413, 11.786], [7.557, 5.075, 11.995], [5.318, 7.782, 7.528], [0.31, 5.913, 6.979], [3.46, 8.271, 5.853], [4.159, 4.461, 11.381], [8.858, 8.914, 8.678], [5.643, 9.071, 8.461], [3.448, 8.805, 10.762], [2.117, 8.838, 8.278], [7.311, 4.863, 5.189], [4.976, 3.59, 5.138], [1.847, 2.175, 7.482], [2.095, 8.552, 6.68], [9.445, 7.507, 9.259], [6.668, 3.702, 14.522], [7.766, 0.702, 9.849], [9.296, 1.217, 6.02], [9.964, 6.312, 12.189], [3.344, 3.598, 8.902], [4.357, 10.012, 8.779], [9.771, 6.56, 8.004], [8.344, 6.814, 10.197], [6.4, 3.652, 7.971], [5.002, 7.804, 5.928], [8.697, 2.614, 5.444], [8.02, 10.24, 12.263], [8.28, 0.032, 5.47], [10.286, 0.357, 9.912], [6.005, 1.512, 15.842], [3.94, 6.01, 9.603], [8.993, 0.045, 8.989], [7.177, 9.091, 13.068], [0.327, 7.645, 10.091], [6.719, 10.214, 5.875], [3.318, 1.574, 5.616], [5.481, 2.404, 7.4], [0.961, 1.495, 11.98], [7.252, 2.465, 15.335], [8.514, 4.124, 6.002], [2.301, 0.53, 9.906], [6.064, 8.851, 5.25], [7.663, 1.106, 11.444], [7.718, 7.636, 12.627], [1.253, 4.799, 7.711], [3.584, 6.064, 11.224], [6.69, 3.648, 21.585], [9.184, 10.672, 19.225], [8.155, 3.645, 22.978], [5.106, 6.033, 15.5], [10.587, 1.802, 19.707], [1.437, 7.148, 21.588], [1.438, 10.652, 21.585], [1.44, 3.651, 21.595], [9.413, 10.661, 21.387], [4.201, 8.902, 23.344], [7.959, 8.881, 19.471], [5.318, 5.354, 19.819], [5.342, 8.9, 19.69], [7.008, 5.393, 23.407], [4.164, 10.662, 21.389], [1.427, 1.942, 18.064], [10.121, 8.19, 14.93], [4.2, 5.4, 23.355], [5.577, 8.896, 21.878], [8.16, 7.145, 22.977], [8.528, 7.922, 17.189], [1.763, 8.901, 23.397], [9.416, 3.649, 21.396], [5.571, 1.898, 21.877], [1.668, 9.166, 14.155], [10.786, 7.158, 17.858], [2.657, 10.745, 17.784], [10.822, 1.901, 21.88], [8.08, 2.032, 19.289], [6.524, 8.929, 17.936], [3.946, 10.652, 19.365], [7.013, 8.896, 23.403], [4.232, 7.019, 19.267], [6.502, 1.874, 17.972], [8.16, 10.65, 22.974], [4.067, 3.73, 19.268], [10.553, 10.638, 17.654], [5.341, 1.903, 19.748], [2.91, 7.148, 22.974], [6.687, 10.647, 21.588], [2.908, 3.649, 22.982], [9.447, 5.4, 23.351], [5.409, 3.608, 17.769], [1.756, 1.898, 23.406], [2.95, 7.472, 14.241], [2.873, 8.785, 19.368], [7.851, 10.613, 17.55], [7.764, 3.094, 16.79], [9.447, 1.897, 23.352], [10.518, 8.951, 19.679], [8.241, 5.42, 18.632], [9.161, 7.239, 19.216], [7.004, 1.898, 23.403], [10.632, 3.631, 17.852], [4.198, 1.901, 23.351], [1.759, 5.402, 23.409], [10.825, 8.901, 21.875], [9.223, 3.745, 19.247], [1.433, 9.039, 18.018], [10.824, 5.398, 21.883], [4.877, 8.913, 16.165], [9.414, 7.151, 21.391], [9.452, 8.902, 23.344], [4.167, 7.146, 21.391], [2.909, 10.653, 22.972], [4.165, 3.653, 21.396], [5.572, 5.394, 21.882], [10.548, 5.421, 19.762], [6.688, 7.144, 21.592], [1.44, 5.388, 18.171], [3.02, 6.779, 17.516], [3.163, 4.031, 14.422], [2.038, 6.2, 11.559], [10.147, 1.761, 13.336], [3.983, 10.925, 15.849], [1.026, 8.502, 12.412], [2.836, 2.018, 19.488], [7.346, 9.318, 14.637], [1.978, 1.939, 15.999], [6.654, 5.187, 16.76], [1.782, 3.726, 15.392], [3.898, 7.345, 15.795], [2.821, 5.409, 19.605], [8.974, 10.06, 15.666], [2.607, 3.797, 17.567], [10.612, 10.698, 14.287], [4.736, 6.962, 11.893], [0.342, 3.282, 14.135], [5.297, 10.679, 17.888], [3.097, 10.428, 14.084], [6.063, 3.818, 12.522], [1.986, 8.847, 16.155], [8.879, 2.103, 11.969], [9.79, 6.779, 16.026], [0.89, 5.48, 16.021], [8.425, 5.756, 15.542]]}, "notes_on_the_results": {"known_limit": "Where our DFT code holds a lanthanide's 4f shell in the core, it uses pslibrary's PAW files with an added f projector. That projector was set by agreement with VASP, so a repeat in VASP isn't wholly independent. "}, "run_times": ["melt and quench of 2 cells with the learned potential PET-MAD, 64 runs (168 atoms): 2,195 to 6,364 s each on 4 vCPUs (AMD EPYC, Intel Xeon).", "r²SCAN relaxation in our DFT code, 128 runs (168 atoms): 156 to 834 s each on 16 vCPUs (AMD EPYC, Intel Xeon).", "HSE06 single point in our DFT code, 4 runs (168 atoms): 662 to 961 s each on 16 vCPUs (AMD EPYC)."]}